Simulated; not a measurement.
{"formula": "BaHfIr", "space_group": "P4/nmm", "property": "optical response and colour of a metal", "method": {"name": "r²SCAN", "program": "dft", "known_error": "In our tests on 21 metals, its reflectance near 633 nm missed the measured one by 4 percentage points in the median, but by 19 to 28 in copper, TiN and AuAl₂, and in an earlier test by 38 in VN."}, "notes": ["The spectrum is that of independent particles, without local fields or spin–orbit coupling. The free electrons' damping isn't calculated, but taken as 0.1 eV. The transitions between bands are smeared by 0.1 eV, and their lifetimes, which would smooth peaks and dips, are left out.", "A reflectance is a flat surface's at normal incidence, and the colour is that of its mirror reflection in daylight. They and ε are means over polarisations. The film is free-standing and has that mean ε, and the sunlight is AM1.5G. The sphere is far smaller than the wavelength, and a value for a range is a mean over photon energy.", "Local fields would change ε most for light polarised perpendicular to its layers.", "The lowest plasmon is taken as the first energy at which ε₁ rises through zero with an ε₂ under 2, or under 5 if that zero is sharp. The strongest peak of energy loss can lie far higher. Over 8 eV ε₁ often grazes zero, so the plasmon can be many eV wide, and another zero could have counted. Its energy hasn't been tested against measurement."], "caution": "The crystal's structure or ground state is in some doubt; see the notes after the results.", "values": {"unscreened_plasma_energy_of_free_electrons_eV": 2.55, "least_unscreened_plasma_energy_over_polarisations_eV": 1.37, "polarisation_of_plasmon_and_onset": "across c", "lowest_plasmon_eV": 11.28, "interband_onset_eV": null, "reflectance_percent": {"450 nm": 40, "550 nm": 48, "633 nm": 54, "650 nm": 53}, "permittivity_at_633_nm": {"ε1": -1.7, "ε2": 19}, "interband_ε2": {"0.5 eV": 26, "0.75 eV": 13, "1 eV": 14, "1.25 eV": 21, "1.5 eV": 21, "2 eV": 18, "3 eV": 6.6, "5 eV": 6.2}, "plasmonic_quality_−ε1/ε2_at_633_nm": 0.09, "colour_CIELAB": {"L*": 75, "a*": 2, "b*": 10, "C*": 10}, "sunlight_absorbed_by_an_opaque_piece_percent": 52, "daylight_through_a_10_nm_film_percent": 35, "width_of_hyperbolic_range_eV": 0.0, "absorption_of_a_small_sphere_in_water_um2_per_um3": {"400 to 700 nm": 23, "700 to 1350 nm": 5.7}, "mean_interband_ε2_from_800_to_2500_nm": 18}, "structure": {"origin_choice": 2, "cell": {"a": 4.506, "c": 9.587}, "sites": [["Ba", "2c", 0.25, 0.25, 0.3134], ["Hf", "2a", 0.75, 0.25, 0], ["Ir", "2c", 0.25, 0.25, 0.8548]], "relaxed_in": "r²SCAN", "starting_structure": "a guess, made by putting other elements into a known structure and scaling its cell"}, "ground_state": {"method": "r²SCAN", "program": "dft", "energy_above_hull_meV_per_atom": 99, "magnetic_order": "none"}, "notes_on_the_results": {"notes": ["The free electrons' plasma energy is 2.55 eV (3.0 across c and 1.4 along c). The plasmon is given for light polarised across c, where the crystal conducts best. That polarisation's ε₁ first rises through zero at 0.83 eV, but with an ε₂ of 14 that is too damped to count as a plasmon. The lowest zero that is sharp, or has little loss, is the plasmon at 11.28 eV.", "Up to 8 eV, the mean ε₂ of the transitions between bands has local peaks of 22 at 1.4 eV and 10 at 4.2 eV. For light polarised across c, the ε₂ of the transitions between bands is already over 1 at 0.3 eV, the lowest energy that is looked at, so no onset is given. A clear window, in which it stays under 1 just above the plasmon, is looked for only where the plasmon lies under 5 eV.", "At 633 nm, by axis, ε is −0.62 + 15i across c and −4.0 + 25i along c. Depending on the polarisation, it reflects 50% across c and 60% along c, a contrast of 10 points.", "Between 0.5 and 5 eV, a small sphere of it in water absorbs with its most prominent peak at 2.89 eV, where its cross-section for each volume is 36 μm² per μm³ and ε is −3.0 + 4.9i for the polarisation that absorbs most. By 5 eV that cross-section has risen further, to 71. The sphere's plasmon needs ε₁ near −3.5 and a small ε₂.", "From 2.36 eV to 3.34 eV, ε₁ is negative for one polarisation and positive for another, and that is the widest of several such stretches. But to count as hyperbolic it has to be larger in size than ε₂ in both, and no such range is 0.05 eV wide. Within that stretch it comes nearest at 2.94 eV, where ε is 3.4 + 7.3i across c and −2.2 + 4.8i along c.", "The remaining notes are on the crystal's structure and ground state.", "The crystal's relaxation moved far from the starting structure.", "Spin–orbit coupling takes the ground state's density of states at the Fermi level from 0.76 to 0.99 per eV per atom. So large a change may come from a sharp peak, and is then unreliable."]}, "run_times": {"this_property": ["r²SCAN single point with independent-particle optics (6 atoms, 294 k-points, 147-point k-mesh for the optics, 137 bands, k·p interpolation between the k-points): 81 s on 4 vCPUs (AMD EPYC)."]}}